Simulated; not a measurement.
{"fragment": "CNH2", "formula": "CH2N", "face": "γ-TiAl(110)", "about": "Part of a network of reactions for the thermal atomic layer deposition of TiAl on itself. The slab was cut from the crystal at rev-vdW-DF2's lattice (a = 2.808, c = 4.064 Å), and is 8.4 Å thick, with its lowest 57% of atoms held and Al outermost. Its indices are those of the usual four-atom cell, whose a is √2 times that one. In rev-vdW-DF2 it had the lowest surface energy, by only 1 to 3%, of 8 endings of 5 low-index faces that aren't polar, each in its smallest cell, at chemical potentials midway between those of the film's equilibria with its two neighbouring solids. In rev-vdW-DF2's tests of this slab with Cl, CO and an adatom, a finer k-mesh than the energies' moved an energy of adsorption by up to 0.02 eV (1.3%), a wider cell (where the site was the same) by 0.02 eV (1.4%), and more held layers by 0.09 eV (6.0%), where the percentages are of those energies' mean size. The film is taken to be this form of the crystal, though it may grow in another, or be amorphous. The clean slab has no moment in rev-vdW-DF2, but r²SCAN+rVV10 has a magnetic state that is 5 meV an atom lower, which isn't used.", "method": "Plane-wave PAW DFT. rev-vdW-DF2 made the structures and vibrations, from starts that learned potentials proposed, and r²SCAN+rVV10, optB88-vdW and RPBE are single points on those structures. optB88-vdW is close kin to rev-vdW-DF2, so their agreement shows little, and RPBE has no dispersion, so it binds large fragments too weakly. A star marks what is adsorbed. Each fragment is alone in its cell on a clean face, where a film that grows is crowded and rough. Energies are electronic, with no zero-point energy unless they say so. The slab is Al48Ti36, with its lowest 48 atoms held, in a cell of 1.37 nm² by 22.5 Å, with a dipole correction. Its k-mesh is 2×2 shifted for structures and 3×3 for energies, which are extrapolated from a Gaussian smearing of 0.2 eV. Each energy had a search for lower electronic states. rev-vdW-DF2's also tested for a magnet, and the other methods have spin only where it found one. Free molecules and solids were relaxed in rev-vdW-DF2 too, in cells and meshes of their own, and each method has one cutoff for them and the slab. Atoms count as bonded within 1.22 times the sum of their covalent radii plus 0.1 Å, and hollows of different stacking aren't told apart. Wavenumbers are with the slab held still, so by the reduced mass the stretch of a bond to one of its atoms is too low, by up to about half where that atom is much the lighter.", "search": "The learned potential PET-MAD relaxed 40 starts, which were made by docking it at random sites. It then tried 16 changes to the lowest. Another learned potential relaxed 96 more starts. DFT relaxed 2 of the proposed structures.", "known_errors": ["Against 9 binding energies of H, O and small molecules on Ru, Rh and Ir, derived from measurements, the mean absolute error was 0.33 eV (29% of the mean size) in rev-vdW-DF2, 0.49 (43%) in r²SCAN+rVV10, 0.33 (29%) in optB88-vdW and 0.29 (25%) in RPBE. In rev-vdW-DF2, all of them were too strong. RPBE's error is mostly that of NH₃ and two alkanes, which it binds too weakly or not at all. In rev-vdW-DF2, 7 differences between them of over 0.2 eV (0.61 on average) were 25% off, and 100% had the right sign. So rev-vdW-DF2 missed our pass mark (0.2 eV and 25%, with differences under 50% off and 85% right in sign). Trends between faces are barely tested. No measured case had a halogen, a precursor or a large ligand, or was on Mo or a compound.", "A random 75 early fragments were searched again, about three times as hard and from another seed. In rev-vdW-DF2 that found a state over 0.1 eV lower (3% of a mean formation energy) in 6 of them, by at most 0.8 eV. The larger ones among them had had about 50 to 65 starts on PET-MAD, where later ones have 112."], "formation_energy_eV": {"reaction": "CH4(g) + NH3(g) → CNH2* + 2.5 H2(g)", "rev-vdW-DF2": 0.94, "r²SCAN+rVV10": 1.08, "optB88-vdW": 0.92, "RPBE": 1.7, "range": "0.78 eV, 67% of their mean size (0.16 eV without RPBE)", "signs": "agree"}, "in_rev-vdW-DF2": {"bonded": "C to 2 Al and 2 Ti; N to 1 Al", "bonds_to_the_slab_Å": {"C1–Al(s)": [2.09, 2.12], "C1–Ti(s)": [2.09, 2.09], "N2–Al(s)": [2.04]}, "own_bonds_Å": {"C1–N2": 1.48, "N2–H3": 1.03, "N2–H4": 1.03}, "bader_charge_e": -1.87, "bader_charges_e": {"C1": -1.4, "N2": -1.19, "H3": 0.36, "H4": 0.36}, "work_function_eV": {"clean": 4.29, "with_it": 3.9}, "d_band_centre_of_the_bonded_atoms_when_clean_eV": 1.13, "largest_move_of_a_slab_atom_Å": 0.19, "poses_and_their_eV_above_it_on_the_structures_mesh": [["C to 2 Al and 2 Ti; N to 1 Al", 0.0], ["C to 2 Al and 2 Ti; N to 1 Ti", 0.88]], "structure_Å": "C1 0.00 0.00 0.29; N2 0.67 0.00 1.61; H3 0.49 0.85 2.17; H4 0.49 -0.84 2.17; Ti(s) 0.03 -1.39 -1.27; Ti(s) 0.03 1.39 -1.27; Al(s) -2.07 0.00 0.06; Al(s) 2.11 0.00 0.17"}, "run_times": ["a search for a fragment's poses with the learned potential PET-MAD (88 atoms): 227 s on 16 vCPUs (AMD EPYC).", "relaxations with a learned potential, and not DFT (88 atoms): 14 s on one shared H100.", "rev-vdW-DF2 relaxation of a slab, 3 runs (84 to 88 atoms): 24 to 223 s each on 16 vCPUs (AMD EPYC, Intel Xeon).", "rev-vdW-DF2 single point on a slab, with a search for lower electronic states, 3 runs (84 to 88 atoms): 16 to 269 s each on 16 vCPUs (AMD EPYC).", "r²SCAN+rVV10 single point on a slab, with a search for lower electronic states, 2 runs (84 to 88 atoms): 80 to 349 s each on 16 vCPUs (AMD EPYC, Intel Xeon).", "optB88-vdW single point on a slab, with a search for lower electronic states, 2 runs (84 to 88 atoms): 35 to 37 s each on 16 vCPUs (AMD EPYC).", "RPBE single point on a slab, with a search for lower electronic states, 2 runs (84 to 88 atoms): 23 to 31 s each on 16 vCPUs (AMD EPYC).", "rev-vdW-DF2 force constants of an adsorbate by finite differences in the DFT code (88 atoms): 334 s on 16 vCPUs (AMD EPYC)."]}